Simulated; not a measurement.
{"formula": "Ca4Al6CrO16", "space_group": "I-4", "property": "band gap under pressure", "method": {"name": "r²SCAN, from cells of slightly less and more volume with the shape and atoms relaxed, at 0 K", "program": "dft", "known_error": "In our tests of r²SCAN on nine mostly stiff crystals without moments, the gap's dE/d ln V was on average 1.0 eV from the measured one and its dE/dP 7 meV per GPa, though a soft crystal's error per GPa can be many times that."}, "notes": ["The remaining notes are on the crystal's structure and ground state.", "In a chromate or an alkali metal's vanadate, the gap in r²SCAN can be too wide, as four were by 15 to 23% in our tests."], "values": {"gap_slope_with_pressure_meV_per_GPa": 24.1, "gap_slope_with_log_volume_eV": -1.88, "least_direct_gap_slope_with_log_volume_eV": -1.88, "hydrostatic_bulk_modulus_GPa": 78.0}, "structure": {"cell": {"a": 9.233, "c": 9.385}, "sites": [["Ca", "8g", 0.2078, 0.2608, 0.0246], ["Al", "2a", 0, 0, 0], ["Al", "2b", 0, 0, 0.5], ["Al", "8g", 0.0142, 0.2482, 0.7449], ["Cr", "2c", 0, 0.5, 0.25], ["O", "8g", -0.0135, 0.6446, 0.1493], ["O", "8g", 0.0229, 0.8419, 0.9042], ["O", "8g", 0.0692, 0.1484, 0.5963], ["O", "8g", 0.1481, 0.6647, 0.7039]], "relaxed_in": "r²SCAN", "starting_structure": "a calculated one from the Materials Project"}, "ground_state": {"method": "r²SCAN", "program": "dft", "energy_above_hull_meV_per_atom": 22, "band_gap_eV": 3.0, "magnetic_order": "none"}, "notes_on_the_results": {"notes": ["With 2% less and more volume (steps of 0.02 in ln V), and the shape and atoms relaxed, the pressure changes by +1.59 and −1.53 GPa, which is a bulk modulus of 78.0 GPa. Each 1% of volume changes a by 0.38% and c by 0.24%.", "The r²SCAN gap changes by +38 meV when squeezed and by −37 meV when stretched, so dE/d ln V is −1.88 eV and dE/dP is 24.1 meV per GPa.", "The gap stays direct, so the least direct gap has nearly the same slope."]}, "run_times": {"this_property": ["r²SCAN relaxation in a fixed cell, 5 runs (27 atoms, 96 k-points): from 14 s (1 step) to 35 s (5 steps) on 16 vCPUs (AMD EPYC), summing to 2.2 min.", "r²SCAN single point with band energies, 3 runs (27 atoms, 3×3×3 k-mesh, bands at 14 k-points): 27 to 30 s each on 4 vCPUs (AMD EPYC), summing to 85 s.", "Together these used 41 vCPU-minutes."]}}